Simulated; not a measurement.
{"material": "amorphous La₀.₈Zr₀.₂O₁.₆ on monolayer MoTe₂", "family": "amorphous insulators on monolayer channels", "design": {"channel": "MoTe2", "host": "La", "guest": "Zr", "share": 0.2, "nitrogen": 0}, "what": "one periodic stack of amorphous La₀.₈Zr₀.₂O₁.₆ and monolayer MoTe₂, with two interfaces", "formula": "La40Mo12Zr10H8O84Te24", "method": "A stack is periodic, with one perfect trigonal prismatic sheet of 12 formula units between the two faces of a film of the insulator. The film was melted and quenched alone by the learned potential PET-MAD, with every mass set to 25 u, and four hydrogens on each face, which extra anions balance (two H₂O in an oxide). Restraints kept it within 21 Å, the anions apart, and each hydrogen on an anion near its face. That potential, with D3's dispersion, laid the sheet on the film and set the stack's height. Then r²SCAN+rVV10 relaxed its atoms for up to about eight steps at Γ, and r²SCAN at one other k-point lined up the sheet and the film's middle by the potentials at their atoms. The insulator's edges are medians over 6 cells of the glass alone, which PET-MAD quenched and r²SCAN relaxed. They are from PBE0 with 1/ε∞ of exact exchange, in one snapshot of PET-MAD's zero-point and 300 K vibrations. The sheet is cut from the 2H crystal, as r²SCAN+rVV10 relaxes that. Its edges are the free sheet's in HSE06, each moved as spin–orbit coupling moves r²SCAN's. The code is our DFT code, but for the crystal, the spin–orbit shifts and the glass's ε∞, which are VASP's.", "check_against_measurements": {"summary": "This method failed its check, against 20 barriers for holes by photoemission on MoS₂ and WS₂ of one or more layers. A change of insulator was 1.31 eV off (root mean square), where 0.5 was allowed and predicting no change gives 1.28. The values were 1.0 eV off, and the worst, one each of TiO₂ and ZnO, 2.5 eV. Three changes of channel on silica were 0.95 eV off, against 0.57. Six conduction edges by internal photoemission were from 0.4 eV too low to 1.4 eV too high. These figures are from before hydrogen was tethered to the anions in the melt. The channel's gap, which the barrier for electrons subtracts, is unchecked, as are the density, the permittivity and the bonds.", "properties": {}}, "caveats": ["The barriers rest on the dipoles of the film's faces, which the potential and the assumed amount of hydrogen set, and the standard errors leave that out. The potential feels no long-range field, and nothing keeps a film unpolarised. So a stack's barriers are for the film's middle, between faces whose own can differ by 2 eV. An insulator that is grown on a sheet may meet it quite differently, and its screening of the sheet's gap isn't included.", "A stack has a gap if r²SCAN gives it over 0.3 eV at its one k-point. The others are averaged in, and the mean is unsound if they are the majority.", "By our own rule, a cell is partly crystallised if its cations' strongest Bragg peak is over half a perfect crystal's. Glassy ones have 0.15 to 0.4 of it, and some lie between.", "The hybrid's gaps of these glasses can miss those of real films by about 2 eV either way. Silica's is 9.9 eV against a measured 8.9 (Afanas'ev and Stesmans, 2000).", "The quick quench leaves defects in some films, such as molecules of water, or silicon with under four anions."], "this_stack": {"electron_barrier_ev": 3.614, "hole_barrier_ev": 0.487, "r2scan_gap_at_one_k_point_ev": 0.614}, "mean_of_all_stacks": {"electron_barrier_ev": 3.114, "hole_barrier_ev": 0.988, "percent_with_a_gap": 100.0}, "partly_crystallised": false, "strongest_bragg_peak_of_the_cations": 0.311, "closest_pair_across_without_hydrogen": {"atoms": "Te–O", "angstrom": 2.82}, "hydrogens_on_no_anion": 0, "oxygens_with_two_or_more_hydrogens": 0, "quench_ps": 15.0, "structure_from_learned_potential": {"lattice_angstrom": [[12.271, 0.0, 0.0], [-6.135, 10.627, 0.0], [0.0, 0.0, 25.542]], "sites_fractional": [["Mo", 0.1677, 0.6664, 0.0677], ["Te", 0.8307, 0.332, 0.9996], ["Te", 0.8338, 0.3372, 0.1409], ["Mo", 0.3346, 0.9992, 0.07], ["Te", 0.9995, 0.6666, 0.9975], ["Te", 0.0001, 0.6671, 0.1368], ["Mo", 0.1673, 0.1747, 0.0693], ["Te", 0.8333, 0.8358, 0.9982], ["Te", 0.8324, 0.8313, 0.1415], ["Mo", 0.3345, 0.5005, 0.0688], ["Te", 0.0006, 0.1695, 0.9996], ["Te", 0.0024, 0.1714, 0.1413], ["Mo", 0.5015, 0.8315, 0.0696], ["Te", 0.1664, 0.4984, 0.9985], ["Te", 0.1668, 0.5004, 0.139], ["Mo", 0.4985, 0.3319, 0.0698], ["Te", 0.1665, 0.0019, 0.0016], ["Te", 0.1611, 0.004, 0.1365], ["Mo", 0.6675, 0.669, 0.0691], ["Te", 0.3344, 0.3338, 0.9983], ["Te", 0.3342, 0.3359, 0.1402], ["Mo", 0.8399, 0.0012, 0.0718], ["Te", 0.5005, 0.6673, 0.9978], ["Te", 0.5008, 0.6656, 0.1393], ["Mo", 0.6666, 0.1702, 0.0721], ["Te", 0.3363, 0.8351, 0.9983], ["Te", 0.3353, 0.8287, 0.1376], ["Mo", 0.8324, 0.4995, 0.0688], ["Te", 0.5, 0.1649, 0.0001], ["Te", 0.4967, 0.1657, 0.1415], ["Mo", 0.9947, 0.8313, 0.0689], ["Te", 0.6652, 0.4994, 0.9991], ["Te", 0.6663, 0.5005, 0.1391], ["Mo", 0.998, 0.3336, 0.0697], ["Te", 0.6736, 0.0052, 0.0045], ["Te", 0.6681, 0.9999, 0.1407], ["O", 0.2805, 0.8078, 0.3212], ["La", 0.1882, 0.6493, 0.385], ["O", 0.1782, 0.7076, 0.6002], ["O", 0.5226, 0.8263, 0.7659], ["O", 0.3084, 0.2409, 0.7681], ["Zr", 0.1827, 0.4688, 0.7426], ["O", 0.0588, 0.4425, 0.6259], ["O", 0.122, 0.7926, 0.4133], ["La", 0.0596, 0.9394, 0.8717], ["O", 0.705, 0.1169, 0.5016], ["La", 0.8385, 0.7601, 0.609], ["O", 0.6934, 0.4254, 0.342], ["O", 0.8436, 0.3419, 0.8544], ["Zr", 0.5768, 0.9998, 0.7489], ["O", 0.84, 0.1378, 0.3572], ["La", 0.3803, 0.7623, 0.6365], ["La", 0.2988, 0.0273, 0.4029], ["Zr", 0.7036, 0.4614, 0.7105], ["O", 0.8553, 0.7737, 0.8399], ["O", 0.3818, 0.0843, 0.5757], ["O", 0.6152, 0.8628, 0.4268], ["O", 0.1376, 0.7846, 0.8614], ["O", 0.0033, 0.5729, 0.3302], ["O", 0.1032, 0.3758, 0.5262], ["Zr", 0.5307, 0.0942, 0.5333], ["O", 0.4983, 0.9224, 0.5671], ["O", 0.5737, 0.3844, 0.646], ["O", 0.4193, 0.9388, 0.6962], ["O", 0.943, 0.28, 0.2646], ["O", 0.7816, 0.8773, 0.7491], ["La", 0.8136, 0.0285, 0.2821], ["La", 0.2865, 0.7997, 0.7837], ["La", 0.392, 0.3757, 0.6895], ["O", 0.9434, 0.1547, 0.7395], ["O", 0.2539, 0.1136, 0.8826], ["La", 0.9289, 0.7926, 0.7492], ["O", 0.2505, 0.9199, 0.2345], ["O", 0.1446, 0.3078, 0.3721], ["La", 0.344, 0.2353, 0.5266], ["O", 0.6548, 0.2031, 0.5979], ["La", 0.4944, 0.3125, 0.3081], ["O", 0.3019, 0.1526, 0.6736], ["O", 0.193, 0.0926, 0.4625], ["La", 0.1745, 0.3355, 0.2861], ["O", 0.988, 0.421, 0.7445], ["O", 0.9602, 0.1234, 0.476], ["O", 0.0123, 0.7917, 0.6613], ["Zr", 0.122, 0.1598, 0.7436], ["La", 0.4907, 0.1509, 0.6625], ["La", 0.3627, 0.4369, 0.4073], ["Zr", 0.1352, 0.5432, 0.5549], ["O", 0.1807, 0.5621, 0.8122], ["O", 0.1063, 0.9809, 0.3567], ["La", 0.7231, 0.7424, 0.4709], ["La", 0.0482, 0.62, 0.673], ["O", 0.1341, 0.1102, 0.567], ["La", 0.981, 0.5475, 0.8206], ["O", 0.8425, 0.8997, 0.5402], ["O", 0.381, 0.4194, 0.31], ["O", 0.0213, 0.8088, 0.279], ["O", 0.7009, 0.0582, 0.6884], ["O", 0.4353, 0.4344, 0.4905], ["La", 0.9992, 0.0887, 0.3897], ["O", 0.1783, 0.6433, 0.4813], ["La", 0.3638, 0.5677, 0.8486], ["La", 0.6465, 0.064, 0.4081], ["O", 0.5809, 0.7576, 0.527], ["O", 0.5992, 0.9564, 0.8887], ["Zr", 0.3722, 0.2559, 0.8403], ["La", 0.6264, 0.1666, 0.8594], ["La", 0.5736, 0.7468, 0.3536], ["O", 0.2122, 0.5548, 0.2838], ["La", 0.1687, 0.9784, 0.6244], ["La", 0.453, 0.9895, 0.2845], ["O", 0.179, 0.325, 0.6935], ["O", 0.0353, 0.8574, 0.5478], ["O", 0.7232, 0.0822, 0.8038], ["Zr", 0.0196, 0.9999, 0.5069], ["O", 0.3282, 0.6219, 0.5591], ["O", 0.0206, 0.0262, 0.6806], ["La", 0.8343, 0.3565, 0.3302], ["O", 0.6669, 0.274, 0.7191], ["O", 0.4434, 0.9883, 0.4661], ["La", 0.9102, 0.2893, 0.4833], ["La", 0.6551, 0.5335, 0.839], ["O", 0.0762, 0.7188, 0.7591], ["O", 0.4431, 0.2919, 0.3947], ["La", 0.4211, 0.7759, 0.4878], ["La", 0.6516, 0.4226, 0.4304], ["O", 0.4235, 0.4232, 0.8697], ["O", 0.241, 0.6457, 0.7077], ["La", 0.9372, 0.2347, 0.8216], ["O", 0.5683, 0.4754, 0.7533], ["O", 0.8119, 0.8779, 0.3348], ["La", 0.0177, 0.7002, 0.4918], ["O", 0.9362, 0.4841, 0.5306], ["O", 0.3661, 0.7634, 0.8639], ["Zr", 0.1404, 0.9983, 0.2811], ["O", 0.5532, 0.3028, 0.847], ["O", 0.3657, 0.5283, 0.7595], ["O", 0.0697, 0.0029, 0.7879], ["La", 0.4848, 0.5577, 0.5686], ["O", 0.6028, 0.9297, 0.3068], ["O", 0.3224, 0.1048, 0.3023], ["La", 0.5825, 0.6838, 0.7258], ["O", 0.3304, 0.3568, 0.596], ["La", 0.1213, 0.6952, 0.2608], ["O", 0.9226, 0.0485, 0.876], ["O", 0.6418, 0.2156, 0.2692], ["O", 0.4727, 0.0349, 0.8008], ["La", 0.7168, 0.9775, 0.5687], ["O", 0.8134, 0.547, 0.777], ["O", 0.1388, 0.309, 0.7967], ["O", 0.4998, 0.0852, 0.3617], ["O", 0.4616, 0.6182, 0.6531], ["O", 0.0593, 0.1062, 0.2771], ["O", 0.9339, 0.8877, 0.4407], ["O", 0.3736, 0.644, 0.402], ["O", 0.5965, 0.5984, 0.4028], ["O", 0.8344, 0.4715, 0.6535], ["O", 0.7535, 0.6506, 0.6902], ["O", 0.5822, 0.6705, 0.83], ["O", 0.8896, 0.1356, 0.6214], ["O", 0.7131, 0.6004, 0.5493], ["Zr", 0.8432, 0.0078, 0.6885], ["La", 0.7215, 0.8821, 0.8361], ["O", 0.7887, 0.3138, 0.4173], ["O", 0.8374, 0.6236, 0.4405], ["La", 0.9342, 0.7618, 0.3652], ["O", 0.5662, 0.2739, 0.5079], ["O", 0.7279, 0.8571, 0.6411], ["La", 0.846, 0.2814, 0.676], ["La", 0.1082, 0.2731, 0.605], ["La", 0.7232, 0.4143, 0.5724], ["H", 0.2684, 0.9481, 0.1988], ["H", 0.9399, 0.3035, 0.2288], ["H", 0.2998, 0.6021, 0.2741], ["H", 0.6699, 0.2329, 0.2334], ["H", 0.9142, 0.0656, 0.9123], ["H", 0.447, 0.8401, 0.8694], ["H", 0.5627, 0.9194, 0.9219], ["H", 0.1955, 0.7862, 0.8876]]}, "structure_after_r2scan": {"lattice_angstrom": [[12.271, 0.0, 0.0], [-6.135, 10.627, 0.0], [0.0, 0.0, 25.542]], "sites_fractional": [["Mo", 0.1421, 0.7081, 0.0632], ["Te", 0.8042, 0.36, 0.9925], ["Te", 0.811, 0.3648, 0.1408], ["Mo", 0.3214, 0.0259, 0.0657], ["Te", 0.9729, 0.6932, 0.9914], ["Te", 0.9773, 0.6946, 0.1377], ["Mo", 0.1417, 0.2112, 0.0652], ["Te", 0.8067, 0.8603, 0.9925], ["Te", 0.8062, 0.8582, 0.1397], ["Mo", 0.3237, 0.5245, 0.0642], ["Te", 0.9734, 0.1955, 0.9928], ["Te", 0.9754, 0.1949, 0.1387], ["Mo", 0.4628, 0.8446, 0.0628], ["Te", 0.1404, 0.5247, 0.9997], ["Te", 0.142, 0.527, 0.1277], ["Mo", 0.4551, 0.3426, 0.0652], ["Te", 0.1386, 0.0261, 0.0019], ["Te", 0.1389, 0.0286, 0.1294], ["Mo", 0.6412, 0.7065, 0.0652], ["Te", 0.3062, 0.357, 0.9898], ["Te", 0.3066, 0.3607, 0.1392], ["Mo", 0.8245, 0.0276, 0.0665], ["Te", 0.4766, 0.6907, 0.9905], ["Te", 0.4744, 0.6924, 0.1375], ["Mo", 0.641, 0.2144, 0.0691], ["Te", 0.3104, 0.8628, 0.9903], ["Te", 0.3121, 0.855, 0.1351], ["Mo", 0.8233, 0.5265, 0.0658], ["Te", 0.4736, 0.1922, 0.9926], ["Te", 0.4688, 0.1924, 0.1402], ["Mo", 0.9578, 0.8441, 0.0662], ["Te", 0.6404, 0.5239, 0.0013], ["Te", 0.6394, 0.5244, 0.1293], ["Mo", 0.9567, 0.3453, 0.0655], ["Te", 0.646, 0.0378, 0.0051], ["Te", 0.6407, 0.0268, 0.13], ["O", 0.2713, 0.8088, 0.3167], ["La", 0.1871, 0.6472, 0.3841], ["O", 0.1898, 0.704, 0.6], ["O", 0.529, 0.8154, 0.7668], ["O", 0.3162, 0.2316, 0.7731], ["Zr", 0.1936, 0.4606, 0.743], ["O", 0.0687, 0.435, 0.625], ["O", 0.1225, 0.7891, 0.4132], ["La", 0.0855, 0.9228, 0.8678], ["O", 0.71, 0.114, 0.5048], ["La", 0.8415, 0.7512, 0.6105], ["O", 0.6851, 0.4185, 0.3445], ["O", 0.8684, 0.3258, 0.859], ["Zr", 0.5907, 0.9912, 0.7513], ["O", 0.8352, 0.1343, 0.3574], ["La", 0.3907, 0.752, 0.6369], ["La", 0.2931, 0.0221, 0.4035], ["Zr", 0.7098, 0.4475, 0.7144], ["O", 0.8748, 0.7663, 0.8444], ["O", 0.3883, 0.0785, 0.5804], ["O", 0.6152, 0.8622, 0.4268], ["O", 0.1456, 0.759, 0.8682], ["O", 0.9966, 0.5767, 0.3286], ["O", 0.1107, 0.3706, 0.5258], ["Zr", 0.5363, 0.0879, 0.5371], ["O", 0.5056, 0.9176, 0.5686], ["O", 0.578, 0.3698, 0.6514], ["O", 0.4345, 0.9346, 0.6976], ["O", 0.9355, 0.2855, 0.264], ["O", 0.7953, 0.8656, 0.7516], ["La", 0.8102, 0.0294, 0.2829], ["La", 0.2993, 0.7916, 0.782], ["La", 0.4024, 0.3769, 0.6926], ["O", 0.9819, 0.1308, 0.744], ["O", 0.2766, 0.1097, 0.8885], ["La", 0.9392, 0.7747, 0.7464], ["O", 0.2205, 0.9267, 0.2222], ["O", 0.1361, 0.3094, 0.3764], ["La", 0.3501, 0.2269, 0.5271], ["O", 0.6597, 0.1926, 0.6032], ["La", 0.4857, 0.3076, 0.3109], ["O", 0.2807, 0.1293, 0.6787], ["O", 0.1935, 0.0885, 0.4632], ["La", 0.1638, 0.3354, 0.2911], ["O", 0.9997, 0.4041, 0.7458], ["O", 0.9598, 0.115, 0.4786], ["O", 0.0145, 0.7666, 0.6574], ["Zr", 0.1488, 0.1205, 0.7326], ["La", 0.4942, 0.1421, 0.6668], ["La", 0.3586, 0.4343, 0.4095], ["Zr", 0.1425, 0.5382, 0.554], ["O", 0.2038, 0.5814, 0.8076], ["O", 0.1044, 0.9814, 0.3564], ["La", 0.7265, 0.7404, 0.4718], ["La", 0.0577, 0.606, 0.6726], ["O", 0.14, 0.0996, 0.5683], ["La", 0.9969, 0.5346, 0.8202], ["O", 0.8472, 0.8926, 0.5421], ["O", 0.3715, 0.4155, 0.3121], ["O", 0.0126, 0.808, 0.2772], ["O", 0.7194, 0.0515, 0.6927], ["O", 0.445, 0.4274, 0.4894], ["La", 0.9916, 0.0806, 0.3922], ["O", 0.1775, 0.6344, 0.4803], ["La", 0.3718, 0.5547, 0.8446], ["La", 0.6458, 0.0657, 0.4125], ["O", 0.587, 0.7553, 0.5285], ["O", 0.6369, 0.9515, 0.8964], ["Zr", 0.3915, 0.2502, 0.8439], ["La", 0.6514, 0.1602, 0.86], ["La", 0.5747, 0.7452, 0.3539], ["O", 0.2042, 0.5549, 0.2827], ["La", 0.1729, 0.9517, 0.6192], ["La", 0.452, 0.9876, 0.2849], ["O", 0.1882, 0.3122, 0.6976], ["O", 0.0392, 0.8484, 0.5462], ["O", 0.7414, 0.0723, 0.8045], ["Zr", 0.0235, 0.9953, 0.5084], ["O", 0.3346, 0.6142, 0.5579], ["O", 0.0164, 0.9816, 0.678], ["La", 0.8276, 0.3561, 0.3324], ["O", 0.6719, 0.2599, 0.7232], ["O", 0.447, 0.988, 0.4692], ["La", 0.9157, 0.286, 0.4844], ["La", 0.6708, 0.5282, 0.8415], ["O", 0.0877, 0.709, 0.7587], ["O", 0.4333, 0.2807, 0.3962], ["La", 0.4263, 0.7739, 0.4888], ["La", 0.6446, 0.4187, 0.4341], ["O", 0.4366, 0.4144, 0.8754], ["O", 0.2534, 0.6373, 0.7059], ["La", 0.9661, 0.2225, 0.8214], ["O", 0.5767, 0.4612, 0.7584], ["O", 0.8116, 0.8807, 0.3361], ["La", 0.013, 0.6871, 0.4917], ["O", 0.9408, 0.4772, 0.5326], ["O", 0.374, 0.7545, 0.8715], ["Zr", 0.1319, 0.9978, 0.2802], ["O", 0.573, 0.2967, 0.8534], ["O", 0.382, 0.5242, 0.7564], ["O", 0.1023, 0.9766, 0.7831], ["La", 0.4915, 0.5509, 0.5676], ["O", 0.5948, 0.9181, 0.2982], ["O", 0.3186, 0.1011, 0.2958], ["La", 0.5964, 0.6793, 0.7264], ["O", 0.3419, 0.3475, 0.5973], ["La", 0.1129, 0.6965, 0.2599], ["O", 0.9601, 0.0414, 0.8753], ["O", 0.634, 0.2142, 0.2677], ["O", 0.4907, 0.0276, 0.8045], ["La", 0.7253, 0.973, 0.5719], ["O", 0.8253, 0.5367, 0.7789], ["O", 0.1721, 0.3574, 0.8117], ["O", 0.4954, 0.0769, 0.3615], ["O", 0.4717, 0.6054, 0.6529], ["O", 0.0542, 0.1076, 0.2729], ["O", 0.9354, 0.8837, 0.4415], ["O", 0.3715, 0.6425, 0.4003], ["O", 0.5947, 0.596, 0.4026], ["O", 0.8397, 0.4575, 0.6567], ["O", 0.7566, 0.6342, 0.6911], ["O", 0.5978, 0.6645, 0.8319], ["O", 0.9052, 0.1274, 0.6257], ["O", 0.7194, 0.5916, 0.5491], ["Zr", 0.8578, 0.998, 0.6916], ["La", 0.7461, 0.8742, 0.8385], ["O", 0.789, 0.3108, 0.4191], ["O", 0.8363, 0.6164, 0.4391], ["La", 0.9329, 0.7565, 0.3657], ["O", 0.5719, 0.2685, 0.512], ["O", 0.7338, 0.8495, 0.6447], ["La", 0.8509, 0.2705, 0.6755], ["La", 0.1211, 0.2701, 0.6056], ["La", 0.7276, 0.4064, 0.5763], ["H", 0.2929, 0.0037, 0.2103], ["H", 0.9382, 0.3171, 0.2292], ["H", 0.2947, 0.6017, 0.2795], ["H", 0.6702, 0.2359, 0.2331], ["H", 0.9618, 0.0703, 0.9105], ["H", 0.4549, 0.8294, 0.8747], ["H", 0.5774, 0.8945, 0.9214], ["H", 0.217, 0.756, 0.8833]]}, "definitions": "The barrier for holes is the channel's valence edge less the insulator's, and that for electrons is the insulator's conduction edge less the channel's. By our own rule, the glass's valence edge passes over one filled level for every 20 anions, which in oxides usually puts it 0.2 to 0.7 eV under the highest, and with nitrogen can put it further. Its conduction edge passes over up to as many empty levels that are spread over fewer than ten atoms.", "run_times": ["r²SCAN and HSE06 on the channel in our DFT code, 2 runs (3 to 12 atoms): 17 to 235 s each on 16 vCPUs (AMD EPYC, Intel Xeon).", "melt, quench and vibrations of the glass with PET-MAD, 6 runs (91 atoms): 1,679 to 1,784 s each on 4 vCPUs (AMD EPYC).", "r²SCAN relaxation of the glass in our DFT code, 6 runs (91 atoms): 136 to 759 s each on 16 vCPUs (AMD EPYC, Intel Xeon).", "levels of the glass in our DFT code, once with HSE06 and twice with dielectric-dependent PBE0, 6 runs (91 atoms): 269 to 463 s each on 16 vCPUs (AMD EPYC, Intel Xeon).", "melt and quench of the film with PET-MAD, 16 runs (142 atoms): 1,518 to 3,290 s each on 4 vCPUs (AMD EPYC).", "relaxation of the sheet on the film with PET-MAD and D3, 16 runs (178 atoms): 499 to 739 s each on 4 vCPUs (AMD EPYC).", "r²SCAN+rVV10 relaxation of the stack in our DFT code, 16 runs (178 atoms): 115 to 653 s each on 16 vCPUs (AMD EPYC, Intel Xeon)."]}